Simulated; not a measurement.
{"step": "SiHCl2* → SiHCl* + Cl*", "face": "Mo(110)", "about": "Part of a network of reactions for the thermal atomic layer deposition of Mo on itself. The slab was cut from the crystal at rev-vdW-DF2's lattice (a = 3.149 Å), and is 6.7 Å thick, with its lowest 50% of atoms held. In rev-vdW-DF2's tests of this slab with Cl, CO and an adatom, a finer k-mesh than the energies' moved an energy of adsorption by up to 0.03 eV (1.5%), a wider cell (where the site was the same) by 0.02 eV (0.8%), and more held layers by 0.02 eV (0.9%), where the percentages are of those energies' mean size. ", "method": "Plane-wave PAW DFT in our DFT code. rev-vdW-DF2 made the structures and vibrations, from starts that learned potentials proposed, and r²SCAN+rVV10, optB88-vdW and RPBE are single points on those structures. optB88-vdW is close kin to rev-vdW-DF2, so their agreement shows little, and RPBE has no dispersion, so it binds large fragments too weakly. A star marks what is adsorbed. Each fragment is alone in its cell on a clean face, where a film that grows is crowded and rough. Energies are electronic, with no zero-point energy unless they say so. The slab is Mo64, with its lowest 32 atoms held, in a cell of 1.12 nm² by 25 Å, with a dipole correction. Its k-mesh is 2×2 shifted for structures and 3×3 for energies, which are extrapolated from a Gaussian smearing of 0.2 eV. Each energy had a search for lower electronic states. rev-vdW-DF2's also tested for a magnet, and the other methods have spin only where it found one. Wavenumbers are with the slab held still, so by the reduced mass the stretch of a bond to one of its atoms is too low, by up to about half where that atom is much the lighter. Reactants and products are each at their lowest found, and apart, from runs that aren't among those timed here. Atoms count as bonded within 1.22 times the sum of their covalent radii plus 0.1 Å, and hollows of different stacking aren't told apart.", "search": "The learned potential PET-MAD began 18 scans and 40 guesses with the bonds half made, and refined the lowest, which it also tried at 24 other places. Another learned potential climbed from 32 copies of the lowest tops. DFT tried 2 of the lowest paths, and a lower one may exist. Moves between sites and conformers are taken to be faster than the step. One calculator jumped between all these structures, which is the likely cause of any warning on its trajectory's energy.", "known_errors": ["Against 15 barriers of small molecules on Ru, Rh, Ir and NiAl, derived from measurements (three are those of functionals that match molecular beams, one of them RPBE), the mean absolute error was 0.41 eV (46% of the mean size) in rev-vdW-DF2, 0.50 (55%) in r²SCAN+rVV10, 0.35 (39%) in optB88-vdW and 0.16 (18%) in RPBE. On average rev-vdW-DF2 put the 7 from the gas 0.56 eV (77%) too low, the 5 splittings on the surface 0.29 eV (31%) too low and the 3 recombinations 0.28 eV (22%) too high. In rev-vdW-DF2, 29 differences between them of over 0.2 eV (0.87 on average) were 58% off, and 86% had the right sign. So rev-vdW-DF2 missed our pass mark (0.2 eV and 25%, with differences under 50% off and 85% right in sign). RPBE met it. Trends between faces are barely tested. No measured case had a halogen, a precursor or a large ligand, or was on Mo or a silicide.", "A random 162 steps were searched again on PET-MAD alone, about three times as hard and from another seed. In rev-vdW-DF2 its top was over 0.1 eV lower (about 14% of a typical barrier) in 24, and that much higher in 11. Only 10 of the lower ones were converged saddles that lead to the products, and those were at most 0.5 eV lower.", "As a test of the program alone, VASP made r²SCAN+rVV10 single points on the same structures for 1099 steps of smaller fragments without spin. Its barriers differed from our DFT code's by a mean 0.004 eV (0.6% of their mean size), and by at most 0.03."], "outcome": "The top is a saddle that was converged on DFT's forces, with a negative curvature along its mode. DFT relaxations from its two sides gave the structures before and after it. Those could stop at 0.05 eV/Å, so either may be a shelf and no true minimum. The saddle's mode hardly changes the reacting Si–Cl distance, so it's mainly another motion, such as a turn, a slide or an approach to the slab.", "top_above_the_reactants_eV": {"rev-vdW-DF2": 0.0, "r²SCAN+rVV10": 0.01, "optB88-vdW": 0.01, "RPBE": 0.02, "range": "0.02 eV, of values near zero (0.01 eV without RPBE)"}, "reaction_energy_eV": {"rev-vdW-DF2": -1.09, "r²SCAN+rVV10": -1.22, "optB88-vdW": -1.04, "RPBE": -1.01, "range": "0.21 eV, 19% of their mean size (0.18 eV without RPBE)", "signs": "agree"}, "rates": {"about": "By transition-state theory, at kT/h over the highest in free energy of the top and the two sides, with no tunnelling, diffusion or count of equivalent paths. Where two fragments meet, a constant is per site, and is to be multiplied by both coverages. The adsorbate's atoms vibrate harmonically on a rigid slab, with imaginary modes and those under 50 cm⁻¹ raised to that, which understates the entropy of what is loosely bound.", "°C": [200, 300, 400], "forward": {"rev-vdW-DF2_zero_point_change_to_the_top_eV": -0.01, "rev-vdW-DF2_prefactor_over_the_top_at_300_°C_per_s": "1.8e+12", "log10_rate_constant_per_s": {"rev-vdW-DF2": [12.3, 12.3, 12.3], "r²SCAN+rVV10": [12.2, 12.3, 12.3], "optB88-vdW": [12.3, 12.3, 12.3], "RPBE": [12.1, 12.1, 12.2], "range": [0.2, 0.2, 0.1], "range_without_RPBE": [0.1, 0.0, 0.0]}}, "backward": {"rev-vdW-DF2_zero_point_change_to_the_top_eV": 0.01, "rev-vdW-DF2_prefactor_over_the_top_at_300_°C_per_s": "1.8e+12", "log10_rate_constant_per_s": {"rev-vdW-DF2": [0.5, 2.5, 4.0], "r²SCAN+rVV10": [-0.9, 1.4, 3.0], "optB88-vdW": [1.0, 2.9, 4.3], "RPBE": [1.1, 3.1, 4.4], "range": [2.0, 1.7, 1.4], "range_without_RPBE": [1.9, 1.5, 1.3]}}}, "in_rev-vdW-DF2": {"apart": {"SiHCl2*": "Si to 3 Mo; H to 1 Mo; Cl to 1 Mo", "Cl*": "Cl to 3 Mo", "SiHCl*": "Si to 4 Mo; H to 1 Mo"}, "along_the_path": {"before": {"eV_against_the_top_on_the_structures_mesh": 0.0, "parting_Si2–Cl4_Å": 2.26, "bonded": "Si to 3 Mo; H to 1 Mo; Cl to 1 Mo"}, "top": {"eV_against_the_top_on_the_structures_mesh": 0.0, "parting_Si2–Cl4_Å": 2.3, "bonded": "Si to 3 Mo; H to 1 Mo; Cl to 1 Mo"}, "after": {"eV_against_the_top_on_the_structures_mesh": -1.19, "parting_Si2–Cl4_Å": 4.75, "bonded": "Si to 4 Mo; H to 1 Mo; Cl to 3 Mo"}}, "at_the_top": {"bonds_to_the_slab_Å": {"Si2–Mo(s)": [2.44, 2.59, 3.13], "H3–Mo(s)": [1.87], "Cl4–Mo(s)": [2.55]}, "own_bonds_Å": {"Cl1–Si2": 2.08, "Si2–H3": 1.67, "Si2–Cl4": 2.3}, "bader_charge_e": -0.63, "bader_charges_e": {"Cl1": -0.73, "Si2": 1.32, "H3": -0.56, "Cl4": -0.67}, "work_function_eV": {"clean": 4.84, "with_it": 5.03}, "d_band_centre_of_the_bonded_atoms_when_clean_eV": -0.21, "largest_move_of_a_slab_atom_Å": 0.1, "wavenumbers_cm-1": "18i 52 65 120 168 187 239 287 490 532 1208 1429", "structure_Å": "Cl1 0.00 0.00 3.99; Si2 -0.08 -0.77 2.06; H3 -1.74 -0.63 1.92; Cl4 -0.12 -3.02 2.52; Mo(s) -0.73 -3.07 0.05; Mo(s) -1.70 -0.47 0.06; Mo(s) 1.17 -0.48 -0.02"}}, "run_times": ["a search for a fragment's poses with the learned potential PET-MAD (68 atoms): 162 s on 16 vCPUs (AMD EPYC).", "a search for a step's saddles with the learned potential PET-MAD (68 atoms): 309 s on 16 vCPUs (AMD EPYC).", "rev-vdW-DF2 search for a saddle and its ends in our DFT code, with the learned potential PET-MAD choosing the steps, 2 runs (68 atoms): 397 to 980 s each on 16 vCPUs (AMD EPYC).", "rev-vdW-DF2 relaxation of a slab in our DFT code (64 atoms): 29 s on 16 vCPUs (AMD EPYC).", "rev-vdW-DF2 single point on a slab in our DFT code, with a search for lower electronic states, 3 runs (64 to 68 atoms): 20 to 281 s each on 16 vCPUs (AMD EPYC).", "r²SCAN+rVV10 single point on a slab in our DFT code, with a search for lower electronic states, 2 runs (64 to 68 atoms): 145 to 166 s each on 16 vCPUs (AMD EPYC).", "optB88-vdW single point on a slab in our DFT code, with a search for lower electronic states, 2 runs (64 to 68 atoms): 41 to 51 s each on 16 vCPUs (AMD EPYC).", "RPBE single point on a slab in our DFT code, with a search for lower electronic states, 2 runs (64 to 68 atoms): 44 to 45 s each on 16 vCPUs (AMD EPYC).", "searches for saddles and their ends with a learned potential, and not DFT (68 atoms): 24 s on one shared H100.", "rev-vdW-DF2 force constants of an adsorbate by finite differences in our DFT code (68 atoms): 260 s on 16 vCPUs (AMD EPYC)."]}